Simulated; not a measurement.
{"formula": "BaSn2S3", "space_group": "C2/c", "property": "relaxed structure and formation energy", "method": {"name": "r²SCAN+rVV10", "program": "dft"}, "notes": ["The values with spin–orbit coupling rest on a further run, with no atom moved. All the others leave it out.", "The hull is built from a list of measured and predicted phases of these elements, in the same method. Most of those were relaxed by a learned potential and then loosely by DFT, which in a few left the potential's cell as it was.", "A label such as S1 counts that element's sites, in the structure's order.", "The formation energy is relative to bcc Ba, grey Sn and orthorhombic S₈.", "The gap in r²SCAN+rVV10 is typically 20 to 30% too narrow, by our tests."], "structure": {"cell": {"a": 13.216, "b": 6.278, "c": 8.673, "beta": 108.75}, "sites": [["Ba", "4e", 0, 0.0083, 0.25], ["Sn", "8f", 0.1653, 0.4968, 0.0371], ["S", "4e", 0, 0.5134, 0.25], ["S", "8f", 0.1735, 0.0959, 0.0897]], "relaxed_in": "r²SCAN+rVV10", "before_relaxation": {"source": "a calculated one from the Alexandria database", "space_group": "C2/c", "cell": {"a": 13.488, "b": 6.318, "c": 8.635, "beta": 108.47}, "sites": [["Ba", "4e", 0, 0.0025, 0.25], ["Sn", "8f", 0.1632, 0.4826, 0.0616], ["S", "4e", 0, 0.5052, 0.25], ["S", "8f", 0.1756, 0.0707, 0.0899]]}}, "values": {"formation_energy_eV_per_atom": -1.1, "energy_above_hull_meV_per_atom": 104, "cohesive_energy_eV_per_atom": 4.16, "band_gap_eV": 1.16, "gap_is_direct": false, "least_direct_gap_eV": 1.24, "density_g_per_cm3": 4.59, "volume_Å3_per_atom": 28.39, "magnetic_order": "none", "formation_energy_with_spin_orbit_eV_per_atom": -1.093, "band_gap_with_spin_orbit_eV": 1.14, "least_direct_gap_with_spin_orbit_eV": 1.22, "dimensions_of_bonding": 3, "is_polar": false, "nearest_neighbours_Å": {"Sn–S": 2.55, "Ba–S": 3.09}, "neighbours": {"Ba": "6 S (2 at 3.09, 1 at 3.11 and 3 at 3.17 Å) [BaS₆ octahedron, angles 78 to 102°]", "Sn": "5 S (3 at 2.55 to 2.76 and 2 at 3.28 to 3.31 Å) [1 more S at 3.79 Å]", "S1": "4 Sn (2 at 2.73 and 2 at 3.28 Å, the nearest two 177° apart) and 2 Ba at 3.11 and 3.17 Å", "S2": "3 Sn (1 at 2.55, 1 at 2.76 and 1 at 3.31 Å, the nearest two 97° apart) and 2 Ba at 3.09 and 3.17 Å"}, "shortest_distances_of_other_pairs_Å": {"Sn–Sn": 3.99}, "lowest_mixture_of_other_formulas": [{"formula": "BaSnS2", "space_group": "P2_1/c", "share_of_atoms": 0.667, "formation_energy_eV_per_atom": -1.53, "structure_is_from": "the Materials Project"}, {"formula": "SnS", "space_group": "Pnma", "share_of_atoms": 0.333, "formation_energy_eV_per_atom": -0.522, "structure_is_from": "the Materials Project"}], "energy_above_that_mixture_meV_per_atom": 95}, "measured": ["Measured on BaSn2S3 (β, orthorhombic): density 4.819 g/cm³ (powder, experimental, below X-ray density).", "Measured on BaSn2S3 (monoclinic): density 4.88 g/cm³ (calculated from X-ray cell).", "Measured on BaSn2S3 (P21/m): volume 26.70 Å³/atom (diffraction)."], "notes_on_the_results": {"notes": ["DFT reaches this structure both by itself and after a learned potential has taken the relaxation's first steps. No distortion of lower symmetry was looked for, except any that an order of spins or orbitals brings, so the crystal may be unstable against one.", "Through its 6 S, Ba shares edges with 2 Ba and 6 Sn, and corners with 2 Ba (Ba–S–Ba 180°) and 8 Sn. Through its 5 S, Sn shares edges with 3 Ba and 4 Sn, and corners with 4 Ba and 4 Sn (Sn–S–Sn 110 to 177°).", "The crystal lies 104 meV per atom above another structure of this formula, a measured one (COD 2106925) in space group P2_1/m. That structure has a formation energy of −1.204 eV per atom and 27.0 Å³ per atom, and is listed with 36 atoms in its primitive cell. On its own mesh of k-points, that structure's gap is 1.5 eV in r²SCAN+rVV10.", "No moments survive from a start with parallel spins.", "The band gap is indirect, from a point near k = (0, 0.6, 0) to a point near k = (0, 0.49, 0). At their nearest, the two edges' k-points lie 0.11 Å⁻¹ apart. The least direct gap lies at a point near k = (0, 0.52, 0). Here k is in the reciprocal axes of the conventional cell."], "on_the_method": {"known_error": "On compounds with a large volume per atom in our tests, it missed measured formation enthalpies by 0.06 eV per atom and volumes by 1.7% on average. Its competing phases and elements may have used any of our builds. Put on one zero, their energies agreed within 0.13 meV per atom in nine of ten, but about one magnetic run in fifty ended in another state."}}, "run_times": {"relaxation_and_ground_state": ["The learned potential PET-MAD, first guess at the structure, which DFT may not use (12 atoms): 14 s on 4 vCPUs (Intel Xeon).", "r²SCAN+rVV10 single point, 3 runs (12 atoms, 30 k-points): from 18 s to 25 s (spin-polarised) on 4 vCPUs, summing to 63 s.", "r²SCAN+rVV10 single point (12 atoms, 120 k-points): 5 s on 16 vCPUs (AMD EPYC).", "r²SCAN+rVV10 relaxation, 2 runs (12 atoms, 30 k-points): 8 s (7 steps) and 13 s (8 steps) on 16 vCPUs (AMD EPYC).", "r²SCAN+rVV10 single point with band energies, 2 runs (12 atoms, 30 k-points): 8 s (bands at 38 k-points) and 10 s (bands at 79 k-points) on 16 vCPUs (AMD EPYC).", "r²SCAN+rVV10+SOC single point with band energies (12 atoms, 30 k-points, bands at 13 k-points): 7 s on 16 vCPUs (AMD EPYC).", "Together these used 19 vCPU-minutes."]}}